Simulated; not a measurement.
{"subject": "A step of wet etching: the Ga–Sb bond of Ga(OH)₂(H₂O)–SbH₂, attacked in water by water, with 3 further water molecules", "context": "The cluster is a free molecule that stands for one site of GaSb, with no lattice to hold it. A metal starts with at most four neighbours here, fewer than it has in many solids, and so may react far more easily than its film. Its levels include its uptake of water, which is taken to be fast, so they aren't like for like with a nonmetal's. It can take up only the case's own few waters, which it shares with any second metal, so it may still have too few. The etchant is met in rinses and every aqueous bath. Clusters and etchants are crossed systematically, so this needn't be a workable etch, and one step's rate isn't a film's etch rate.", "cluster_smiles": "[OH][Ga:1]([OH])(<-[OH2])[SbH2:2]", "etchant_smiles": "[OH2:3]", "numbered_atoms": "1 is the centre, 2 leaves it, and 3 or an atom like it attacks. Protons on N, O, S and halogens are free to move, so the names are of the starting forms.", "total_charge": 0, "method": {"search": "A learned potential (OrbMol-v2), with a correction for the solvent that we fitted to DFT, searched at random for the complexes, intermediates and saddles, with protons passing directly or by way of the other molecules. It kept only paths on which the named etchant breaks the named bond, though a water may bind the centre too, and which leave the cluster's other bonds whole. So an attack by another of the molecules, on another bond or on a capping group may be faster. Most of that search ran on a quicker network that we taught to copy the potential, which then refined the lowest. A second search tried more of the waters on each metal, and other ways of sharing them and their protons, at the minima and saddles of the likelier paths, and a third did so again at those that then seemed to decide the barrier. DFT converged those that seemed clearly lower, and ωB97M-V chose among them. B3LYP-D4 binds each of a metal's ligands about 10 kJ/mol more weakly than ωB97M-V. That, and its liking for H₃O⁺, were then allowed for in choosing those forms, the paths and the side wells. All structures are closed shells, so no path by way of radicals, or of the solid's own electrons and holes, was searched.", "structures_and_vibrations": "B3LYP-D4 in PySCF, in a C-PCM continuum of water with SMD's radii (but at least 2 Å for metals), then converged the lowest candidates, followed each saddle downhill to both its ends by relaxations in short steps, and gave the vibrations, by differences of its forces. Its basis is def2-SVP on H to F, and def2-TZVP on heavier atoms without the main groups' f functions, with diffuse functions on N, chalcogens and halogens. Every structure, vibration and energy here is from DFT or beyond. ", "energies": "Final energies are single points by PySCF, in the def2-TZVPD basis with density fitting, in SMD's continuum of water at 25 °C, with SMD18's radii for Br and I and at least 2 Å for each metal. Elements past Kr have def2's scalar-relativistic core potentials, and there is no other relativity, no spin–orbit coupling and no counterpoise correction. The second continuum is C-PCM, with 1.2 times the van der Waals radii (1.32 Å for H, and at least 2.4 Å for metals) and no surface tensions. The values in a vacuum are on the same structures. There most ions with two or more negative charges don't bind their last electrons, which only the basis holds in. CCSD(T) is a composite estimate of its basis limit in a vacuum, with ωB97M-V's solvation energy added: Hartree–Fock in quadruple zeta, MP2's correlation extrapolated from triple and quadruple zeta (both by PySCF), and Psi4's DLPNO-CCSD(T) less its local MP2 in triple zeta, with its normal cut-offs, but for a tight one on pairs and looser ones on triples. The bases are jun-cc-pV(n+d)Z for H, B to F and Al to Cl, cc-pwCVnZ for the d block, and aug-cc-pwCVnZ less its highest diffuse shell for the heavier p block, with core potentials from Cu on. The d block's outer cores and the heavier p block's d shells are correlated, and other cores are frozen. On 14 small reactions of ours, the local approximation was 0.014 eV (0.6% of their mean size) from canonical CCSD(T) on average, and at most 0.04 eV (3%), and bound every complex a little too weakly.", "charges_and_bond_orders": "Charges, Wiberg's bond orders (both in intrinsic atomic orbitals) and frontier levels are ωB97M-V's in SMD. Atoms are numbered by their lines in that point's own structure, and angles are in degrees.", "free_energies": "A free energy adds to each method's energy the zero-point and thermal terms of a rigid rotor and harmonic oscillator, with Grimme's free-rotor entropy for soft modes, at 1 mol/L. Each state is the lowest arrangement that was found for it, with no symmetry number or entropy of conformers, so values are for one bond. Changes of conformer and of hydrogen bonds, the moves of protons away from an intermediate's centre or within the reactants' and products' complexes, and a metal's uptake of water are all taken to be fast.", "barriers_and_rates": "The barrier is the largest rise in free energy along the path, from the separate reactants, their complex, or any intermediate that is reached before that rise's top. B3LYP-D4, with estimated thermal terms, judges which minima off the path are so reached. But where such a minimum seemed deep enough to raise the barrier, and its way in lay within about 30 kJ/mol of that top, ωB97M-V at 25 °C settles it for all methods. Every method's barrier is along the path that is lowest by ωB97M-V, which needn't be its own lowest. Rates are Eyring's, with no tunnelling or recrossing. The continuum is that of pure water at 25 °C at every temperature, which is a rough stand-in for a hot or concentrated bath, and its own entropy is counted in the energy. Bringing molecules together costs a gas's entropy here, so a barrier from the separate reactants probably grows too fast with temperature, by roughly 15 kJ/mol in 100 K, and these rates give no reliable activation energy."}, "known_errors": "These calculations missed their check against measurements, in every method. On 31 measured rates of molecules in water, ωB97M-V's barriers are 13 kJ/mol (17%) off on average, which is over a hundredfold in rate. It orders 49 of 53 clearly different pairs of molecules' rates rightly, but its differences are about as far off as the measured ones are large. Against 19 etch rates of Si, Ge and their compounds, each taken as one site's barrier, it's 27 kJ/mol (30%) off, and orders only 16 of 21 clear pairs rightly, so it doesn't predict selectivities. Its 22 activation energies are 30 kJ/mol (51%) too low on average. No molecule tested an oxidation, fluoride's attack on Si, or any bond of Si or Ge but Si–O, and nothing tested HfO₂, ZrO₂, a low-k film or any III–V compound but AlN. For metals, ωB97M-V's barriers are 15 kJ/mol (29%) too low on average for eight exchanges on dissolved Al and Ga. Against nine etch rates of metals' oxides they are 44 (54%) too low, and order only 8 of 14 clear pairs rightly. In our own tests, three new searches in place of the one, with an earlier and less thorough way of following them up, moved 102 barriers by 4 kJ/mol (6%) on average, 13 of them by over 10, and by at most 26. Converging and vibrating the structures again in a triple-zeta basis on every atom moved 21 smaller cases' barriers by 1.2 kJ/mol (1.4%) on average, and by at most 4. The forces leave out the grid's response. Adding it, on a finer grid, moved 34 structures' free energies by 0.3 kJ/mol on average (0.4% of a typical barrier), and by at most 3.", "separate_reactants": {"about": "The zero of every level is the cluster alone at 1 mol/L, and the etchant together with its waters at 13.8 mol/L, which is pure water's 55.3 shared among such clusters, each in the continuum. Its metal has taken up no more water there, so the other levels include any that it then binds.", "cluster": {"centre": "Ga2", "centre's_charge": 1.0, "centre's_neighbours": [{"atoms": "Ga2–Sb5", "group": "SbH₂, which leaves", "length_ang": 2.626, "bond_order": 0.97, "charge": 0.12}, {"atoms": "Ga2–O1", "group": "OH", "length_ang": 1.858, "bond_order": 0.68, "charge": -0.94, "hydrogen_bonds_accepted": 0, "angle_from_the_leaving_atom": 124}, {"atoms": "Ga2–O3", "group": "OH₂", "length_ang": 2.106, "bond_order": 0.33, "charge": -0.68, "hydrogen_bonds_accepted": 0, "angle_from_the_leaving_atom": 106}, {"atoms": "Ga2–O4", "group": "OH", "length_ang": 1.86, "bond_order": 0.68, "charge": -0.95, "hydrogen_bonds_accepted": 0, "angle_from_the_leaving_atom": 123}], "highest_filled_eV": -8.536, "lowest_empty_eV": 0.557}, "etchant_with_its_waters": {"molecules": "4 H₂O", "highest_filled_eV": -11.552}}, "mechanism": "hydrolysis, in which the metal's uptake of water isn't counted as a step of its own", "lowest_path_found": [{"point": "the reactants' complex", "molecules": "GaSbH₆O₃ + 4 H₂O", "free_energy_at_25_C_kJ_per_mol": {"ωB97M-V": -3.2, "PBE0-D3(BJ)": -10.9, "r²SCAN-D4": -14.5, "LC-ωPBE-D3(BJ)": -3.2, "ωB97M-V in C-PCM": -14.7}, "energy_without_thermal_terms_by_ωB97M-V_kJ_per_mol": -61.4, "centre": "Ga2", "centre's_charge": 0.98, "centre's_neighbours": [{"atoms": "Ga2–Sb5", "group": "SbH₂, which leaves", "length_ang": 2.625, "bond_order": 0.99, "charge": 0.13}, {"atoms": "Ga2–O1", "group": "OH₂", "length_ang": 2.009, "bond_order": 0.42, "charge": -0.72, "hydrogen_bonds_accepted": 0, "angle_from_the_leaving_atom": 108}, {"atoms": "Ga2–O3", "group": "OH", "length_ang": 1.875, "bond_order": 0.63, "charge": -0.89, "hydrogen_bonds_accepted": 1, "angle_from_the_leaving_atom": 124}, {"atoms": "Ga2–O4", "group": "OH", "length_ang": 1.883, "bond_order": 0.62, "charge": -0.89, "hydrogen_bonds_accepted": 1, "angle_from_the_leaving_atom": 119}]}, {"point": "saddle 1", "what": "Between the two ends of its descents, H18 moves from O7 to Sb5.", "unstable_mode_per_cm": "921i", "that_mode_mostly_changes": ["O7–H18", "Sb5–H18"], "free_energy_at_25_C_kJ_per_mol": {"ωB97M-V": 100.6, "PBE0-D3(BJ)": 84.1, "r²SCAN-D4": 79.2, "LC-ωPBE-D3(BJ)": 84.3, "ωB97M-V in C-PCM": 104.0}, "energy_without_thermal_terms_by_ωB97M-V_kJ_per_mol": 55.8, "centre": "Ga2", "centre's_charge": 1.09, "centre's_neighbours": [{"atoms": "Ga2–Sb5", "group": "SbH₃, which leaves", "length_ang": 2.644, "bond_order": 0.78, "charge": 0.38}, {"atoms": "Ga2–O1", "group": "OH", "length_ang": 1.876, "bond_order": 0.61, "charge": -0.9, "hydrogen_bonds_accepted": 1, "angle_from_the_leaving_atom": 109}, {"atoms": "Ga2–O3", "group": "OH", "length_ang": 1.877, "bond_order": 0.61, "charge": -0.9, "hydrogen_bonds_accepted": 1, "angle_from_the_leaving_atom": 108}, {"atoms": "Ga2–O4", "group": "OH", "length_ang": 1.861, "bond_order": 0.69, "charge": -0.94, "hydrogen_bonds_accepted": 0, "angle_from_the_leaving_atom": 116}], "other_changing_bonds": [{"atoms": "Sb5–H18", "length_ang": 1.841, "bond_order": 0.7}, {"atoms": "O7–H18", "length_ang": 1.418, "bond_order": 0.26}]}, {"point": "intermediate 1", "what": "an intermediate with the bond whole, and no new group other than water on the metal", "molecules": "GaSbH₆O₃ + 4 H₂O", "free_energy_at_25_C_kJ_per_mol": {"ωB97M-V": 52.7, "PBE0-D3(BJ)": 50.5, "r²SCAN-D4": 48.0, "LC-ωPBE-D3(BJ)": 36.5, "ωB97M-V in C-PCM": 68.6}, "energy_without_thermal_terms_by_ωB97M-V_kJ_per_mol": 9.8, "centre": "Ga2", "centre's_charge": 1.16, "centre's_neighbours": [{"atoms": "Ga2–Sb5", "group": "SbH₃, which leaves", "length_ang": 2.71, "bond_order": 0.65, "charge": 0.64}, {"atoms": "Ga2–O1", "group": "OH", "length_ang": 1.857, "bond_order": 0.65, "charge": -0.88, "hydrogen_bonds_accepted": 1, "angle_from_the_leaving_atom": 107}, {"atoms": "Ga2–O3", "group": "OH", "length_ang": 1.842, "bond_order": 0.68, "charge": -0.9, "hydrogen_bonds_accepted": 1, "angle_from_the_leaving_atom": 105}, {"atoms": "Ga2–O6", "group": "OH", "length_ang": 1.849, "bond_order": 0.67, "charge": -0.89, "hydrogen_bonds_accepted": 1, "angle_from_the_leaving_atom": 108}]}, {"point": "saddle 2", "what": "Between the two ends of its descents, Ga2–O8 forms and Ga2–Sb5 breaks.", "unstable_mode_per_cm": "80i", "that_mode_mostly_changes": ["Ga2–O8"], "free_energy_at_25_C_kJ_per_mol": {"ωB97M-V": 60.2, "PBE0-D3(BJ)": 65.0, "r²SCAN-D4": 58.8, "LC-ωPBE-D3(BJ)": 49.4, "ωB97M-V in C-PCM": 70.2}, "energy_without_thermal_terms_by_ωB97M-V_kJ_per_mol": 17.8, "centre": "Ga2", "centre's_charge": 1.12, "centre's_neighbours": [{"atoms": "Ga2–Sb5", "group": "SbH₃, which leaves", "length_ang": 2.737, "bond_order": 0.66, "charge": 0.66}, {"atoms": "Ga2–O1", "group": "OH", "length_ang": 1.854, "bond_order": 0.65, "charge": -0.9, "hydrogen_bonds_accepted": 1, "angle_from_the_leaving_atom": 97}, {"atoms": "Ga2–O3", "group": "OH", "length_ang": 1.855, "bond_order": 0.65, "charge": -0.88, "hydrogen_bonds_accepted": 1, "angle_from_the_leaving_atom": 105}, {"atoms": "Ga2–O4", "group": "OH", "length_ang": 1.854, "bond_order": 0.65, "charge": -0.89, "hydrogen_bonds_accepted": 1, "angle_from_the_leaving_atom": 98}, {"atoms": "Ga2–O8", "group": "OH₂", "length_ang": 2.781, "bond_order": 0.11, "charge": -0.77, "hydrogen_bonds_accepted": 0, "angle_from_the_leaving_atom": 170}]}, {"point": "the products' complex", "molecules": "GaH₅O₄ + SbH₃ + 3 H₂O", "free_energy_at_25_C_kJ_per_mol": {"ωB97M-V": 9.5, "PBE0-D3(BJ)": 11.3, "r²SCAN-D4": 2.4, "LC-ωPBE-D3(BJ)": 3.7, "ωB97M-V in C-PCM": 19.5}, "energy_without_thermal_terms_by_ωB97M-V_kJ_per_mol": -33.4, "centre": "Ga2", "centre's_charge": 1.38, "centre's_neighbours": [{"atoms": "Ga2–Sb5", "group": "SbH₃, which leaves", "length_ang": 3.995, "bond_order": 0.03, "charge": 0.35}, {"atoms": "Ga2–O1", "group": "OH", "length_ang": 1.834, "bond_order": 0.71, "charge": -0.93, "hydrogen_bonds_accepted": 0}, {"atoms": "Ga2–O3", "group": "OH", "length_ang": 1.843, "bond_order": 0.67, "charge": -0.89, "hydrogen_bonds_accepted": 1}, {"atoms": "Ga2–O4", "group": "OH", "length_ang": 1.848, "bond_order": 0.65, "charge": -0.88, "hydrogen_bonds_accepted": 1}, {"atoms": "Ga2–O9", "group": "OH₂", "length_ang": 1.973, "bond_order": 0.41, "charge": -0.71, "hydrogen_bonds_accepted": 0}]}], "barrier": {"at_25_C_kJ_per_mol": {"ωB97M-V": 103.8, "PBE0-D3(BJ)": 95.0, "r²SCAN-D4": 93.7, "LC-ωPBE-D3(BJ)": 87.5, "ωB97M-V in C-PCM": 118.7}, "range_over_the_methods_kJ_per_mol": 31.2, "that_range_as_percent_of_ωB97M-V's_barrier": 30, "by_ωB97M-V_it_runs": "from the reactants' complex to saddle 1", "its_parts_by_ωB97M-V_kJ_per_mol": {"energy_in_a_vacuum": 157.7, "the_continuum": -40.5, "zero_point_energy": -15.8, "thermal_enthalpy": -1.4, "minus_T_times_entropy": 3.9}, "the_same_rise_by_the_structures'_B3LYP-D4_kJ_per_mol": 100.3}, "rates": [{"celsius": 25, "barrier_by_ωB97M-V_kJ_per_mol": 103.8, "log10_of_the_rate_per_second_in_pure_water": {"ωB97M-V": -5.4, "PBE0-D3(BJ)": -3.8, "r²SCAN-D4": -3.6, "LC-ωPBE-D3(BJ)": -2.5, "ωB97M-V in C-PCM": -8.0}}, {"celsius": 80, "barrier_by_ωB97M-V_kJ_per_mol": 110.9, "log10_of_the_rate_per_second_in_pure_water": {"ωB97M-V": -3.5, "PBE0-D3(BJ)": -1.3, "r²SCAN-D4": -1.1, "LC-ωPBE-D3(BJ)": -1.1, "ωB97M-V in C-PCM": -4.8}}, {"celsius": 160, "barrier_by_ωB97M-V_kJ_per_mol": 125.9, "log10_of_the_rate_per_second_in_pure_water": {"ωB97M-V": -2.2, "PBE0-D3(BJ)": -0.2, "r²SCAN-D4": 0.4, "LC-ωPBE-D3(BJ)": -0.3, "ωB97M-V in C-PCM": -2.6}}], "net_reaction": {"about": "That bond's reaction with the neutral reagent, between separate molecules in the continuum with no explicit water, each at 1 mol/L but for water, which is pure. Against eight measured equilibria, ωB97M-V's net reactions are 28 kJ/mol (109%) too favourable for the four in which HF replaces a borate's OH, and 6 (47%) off on average for the rest.", "smiles": "O + [OH][Ga]([OH])(<-[OH2])[SbH2] >> [OH][Ga]([OH])([OH])<-[OH2] + [SbH3]", "free_energy_at_25_C_kJ_per_mol": {"ωB97M-V": -0.1, "PBE0-D3(BJ)": 10.8, "r²SCAN-D4": 0.5, "LC-ωPBE-D3(BJ)": -0.6, "CCSD(T)": 2.2, "ωB97M-V in C-PCM": -0.3}, "energy_without_thermal_terms_by_ωB97M-V_kJ_per_mol": 21.6}, "other_saddles_or_held_points": {"about": "These are the structures' own B3LYP-D4 energies, with no thermal terms, above the reactants' complex. None is on the paths above.", "list": [{"between": ["the reactants' complex", "an intermediate with the bond broken, and no new group other than water on the metal"], "is_a_saddle": true, "energy_kJ_per_mol": 115.3, "changing_bonds_ang": ["Ga–Sb 3.75"]}, {"between": ["the products' complex", "an intermediate with the bond broken, and no new group other than water on the metal"], "is_a_saddle": true, "energy_kJ_per_mol": 120.2, "changing_bonds_ang": ["Sb–H 2.00", "O–H 1.27"]}]}, "starts_in_the_search": 9604, "series": ["Ga(OH)₂(H₂O) bound to an element of group V, in which what changes is the group that leaves", "M(OH)₂(H₂O)–SbH₂, in which what changes is the element M", "Ga(OH)₂(H₂O)–SbH₂ with each etchant"], "structures_ang": {"the separate cluster": ["O 2.271 0.459 0.178", "Ga 0.428 0.553 -0.038", "O 0.137 -1.399 -0.771", "O 0.292 1.519 -1.622", "Sb -1.274 0.820 1.944", "H 2.508 0.065 1.030", "H 0.437 -1.525 -1.690", "H -0.796 -1.676 -0.758", "H -0.625 1.777 -1.798", "H -0.851 -0.734 2.546", "H -2.528 0.141 0.980"], "the reactants' complex": ["O 1.411 0.040 0.197", "Ga 0.109 -1.464 -0.085", "O 0.013 -1.451 -1.957", "O -1.511 -0.626 0.384", "Sb 0.934 -3.508 1.342", "O -1.178 1.855 1.257", "O 1.015 0.989 2.664", "O -0.639 0.886 -3.068", "O 0.477 2.221 -0.961", "H 1.136 0.866 -0.316", "H 0.768 -1.898 -2.369", "H -0.419 -0.012 -2.687", "H -1.990 -1.149 1.045", "H 2.106 -3.915 0.150", "H -0.226 -4.541 0.603", "H -1.390 0.924 0.946", "H -2.013 2.241 1.559", "H 1.605 1.708 2.938", "H 1.402 0.339 1.152", "H -1.606 0.910 -3.120", "H 0.197 1.433 2.331", "H 0.004 1.842 -1.744", "H -0.207 2.310 -0.262"], "saddle 1": ["O -0.212 -1.645 1.839", "Ga 1.405 -0.766 1.473", "O 1.015 0.967 2.082", "O 2.829 -1.424 2.473", "Sb 1.760 -0.662 -1.145", "O -2.199 -0.286 0.563", "O -0.474 1.404 -2.227", "O -2.316 -0.563 -2.127", "O -0.711 2.104 0.401", "H -0.180 -2.572 1.560", "H 1.823 1.490 2.193", "H -0.023 1.752 1.040", "H 3.326 -2.089 1.975", "H 1.649 -2.215 -1.804", "H 3.380 -0.337 -1.505", "H -1.506 -0.837 1.015", "H -1.804 0.613 0.544", "H 0.594 0.511 -1.954", "H -1.217 0.743 -2.301", "H -2.335 -0.548 -1.132", "H -0.572 1.780 -1.313", "H -3.226 -0.375 -2.404", "H -1.004 2.956 0.756"], "intermediate 1": ["O 0.641 0.737 2.381", "Ga 0.146 0.979 0.607", "O 1.493 0.474 -0.545", "O 1.063 -1.918 2.652", "Sb -1.887 -0.746 0.122", "O -0.414 2.678 0.142", "O -1.667 2.166 -2.299", "O 1.816 -2.253 0.035", "O 0.464 0.485 -3.047", "H -0.040 1.061 2.991", "H 1.692 -0.479 -0.398", "H 1.798 -2.056 3.268", "H 0.915 -0.934 2.636", "H -1.958 -2.137 1.073", "H -1.939 -1.423 -1.420", "H -1.008 3.052 0.811", "H -1.304 2.430 -1.423", "H 0.891 0.487 -2.146", "H -0.966 1.578 -2.658", "H 1.542 -2.206 0.985", "H 1.092 -2.718 -0.410", "H 1.101 0.928 -3.628", "H -3.470 -0.187 0.270"], "saddle 2": ["O 1.521 -0.858 0.670", "Ga 0.430 0.207 -0.385", "O 1.173 1.698 -1.202", "O -1.347 0.491 0.061", "Sb 0.040 -1.587 -2.416", "O 1.002 3.877 0.354", "O 0.015 -3.172 0.952", "O 0.791 1.645 1.968", "O -2.490 -1.908 0.596", "H 1.673 -0.376 1.500", "H 2.082 1.532 -1.495", "H 0.800 2.542 1.560", "H -1.411 1.092 0.819", "H 1.179 -2.816 -2.608", "H -1.376 -2.502 -2.417", "H 0.177 4.341 0.150", "H -0.002 -0.993 -3.996", "H 1.060 3.140 -0.314", "H 0.603 -2.382 0.899", "H -0.885 -2.795 0.844", "H 0.055 1.657 2.597", "H -2.118 -1.000 0.431", "H -2.973 -1.833 1.432"], "the products' complex": ["O 3.035 0.650 -0.083", "Ga 1.290 0.735 0.477", "O 0.900 2.141 1.603", "O 0.559 -0.788 1.227", "Sb 1.262 -2.358 -2.051", "O -1.915 -1.467 0.405", "O -1.767 2.592 1.716", "O -2.230 1.087 -0.516", "O 0.236 1.148 -1.139", "H -0.992 -1.252 0.712", "H 1.345 2.960 1.336", "H -2.186 1.629 0.313", "H 1.116 -1.562 1.051", "H -0.245 -3.102 -1.690", "H 1.771 -3.723 -2.965", "H 1.971 -2.987 -0.618", "H -1.787 -2.080 -0.335", "H -0.782 2.444 1.731", "H 3.159 -0.090 -0.697", "H -2.264 0.148 -0.201", "H -2.093 2.215 2.547", "H 0.405 0.523 -1.866", "H -0.786 1.136 -0.955"]}, "run_times": ["search by a learned potential (OrbMol-v2) plus a model of solvation, 6 runs (11 to 23 atoms): 111 to 1,621 s each on 16 vCPUs (AMD EPYC).", "convergence of saddles, with the descents to their ends, by B3LYP-D4 in C-PCM water, in PySCF, 4 runs (23 atoms): 576 to 813 s each on 8 vCPUs (AMD EPYC, Intel Xeon).", "relaxation of the lowest candidates by B3LYP-D4 in C-PCM water, in PySCF, 3 runs (23 atoms): 320 to 510 s each on 8 vCPUs (AMD EPYC).", "vibrations by B3LYP-D4 in C-PCM water, in PySCF, 5 runs (23 atoms): 557 to 754 s each on 16 vCPUs (AMD EPYC, Intel Xeon).", "def2-TZVPD single points in PySCF, in four functionals in SMD water, and in ωB97M-V also in C-PCM and a vacuum, 12 runs (3 to 23 atoms): 18 to 855 s each on 4 vCPUs (AMD EPYC, Intel Xeon).", "relaxation of the lowest candidates by B3LYP-D4 in C-PCM water, in PySCF, 5 runs (3 to 12 atoms): 12 to 191 s each on 4 vCPUs (AMD EPYC).", "vibrations by B3LYP-D4 in C-PCM water, in PySCF, 5 runs (3 to 12 atoms): 7 to 297 s each on 4 vCPUs (AMD EPYC, Intel Xeon).", "search by a learned potential (OrbMol-v2) plus a model of solvation, 3 runs (3 to 10 atoms): 10 to 220 s each on 4 vCPUs (AMD EPYC)."]}